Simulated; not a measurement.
{"formula": "LiTl2NpSe4", "space_group": "P2/m", "property": "magnetic ground state among collinear orders", "method": {"name": "r²SCAN+rVV10", "program": "dft", "known_error": "On compounds of Ce, Yb and the actinides in our tests, it told rightly whether a magnet has a net moment or is an antiferromagnet in 29 of 41, and gave moments to 30 of 43 that have no magnetic order."}, "notes": ["The moments are spins alone, and a site's is that within a sphere whose radius is about 0.4 of its atom's shortest bond.", "A label such as Se1 counts that element's sites, in the structure's order.", "The values with spin–orbit coupling rest on a further run, with no atom moved and the spins started along c. All the others leave it out. A small change in an actinide's spin doesn't show that the coupling matters little.", "A partly filled 5f shell has several states in r²SCAN, and a calculation can end in one that is up to 0.1 eV per atom above the lowest, with another gap and another ranking of the magnetic orders.", "The moments on neptunium are the spins alone, without the orbital moment, which opposes the spin and is usually as large or larger. The real moments on neptunium, and their order, may be quite different, or they may vanish.", "The fillings of the 5f orbitals in these states weren't compared, so some of the difference between them may not be a coupling of the spins.", "r²SCAN puts the filled 5f levels of neptunium too high and the empty ones too low, so the real gap may be much wider than r²SCAN's.", "The ground state's two gaps alone don't show whether spin–orbit coupling has inverted the bands.", "With spin–orbit coupling a gap in r²SCAN+rVV10 is usually too narrow, unless the bands are inverted, so it needn't be nearer the real one than the gap without."], "caution": "Some of these results are doubtful; see the notes after them.", "values": {"magnetic_order": "antiferromagnetic", "net_moment_μB_per_formula_unit": 0.0, "site_moments_μB": {"Np": [2.68, -2.68], "Se1": [0.09, -0.09], "Se2": [0.17, -0.17]}, "with_spin_orbit": {"sizes_of_spin_moments_μB": {"Np": 2.51, "Se": 0.11}}, "without_it_on_the_same_k_points": {"sizes_of_spin_moments_μB": {"Np": 2.68, "Se": 0.13}}}, "structure": {"cell": {"a": 6.786, "b": 4.163, "c": 7.901, "beta": 106.55}, "sites": [["Li", "1a", 0, 0, 0], ["Tl", "1f", 0, 0.5, 0.5], ["Tl", "1g", 0.5, 0, 0.5], ["Np", "1e", 0.5, 0.5, 0], ["Se", "2m", 0.2663, 0, 0.7958], ["Se", "2n", 0.2506, 0.5, 0.2047]], "relaxed_in": "r²SCAN+rVV10", "starting_structure": "a calculated one from the Alexandria database"}, "ground_state": {"method": "r²SCAN+rVV10", "program": "dft", "energy_above_hull_meV_per_atom": 75}, "notes_on_the_results": {"notes": ["By their coarse meshes of k-points, the list's energies can be several meV off.", "Spins are parallel out to 6.79 Å, and opposed in all of the Np–Np pairs at 7.90 Å and in none at 7.96 Å. The spins form alternating (001) layers, 7.6 Å apart.", "This is the lowest state found from nine collinear starts. The list's distances and energies, per Np, are from rougher runs with fewer k-points, on the structure relaxed from parallel spins. With the two compared states relaxed and with the full k-points, this state lies 31 meV per Np below parallel spins. The list leaves out further states, from −9.1 up. In the list, the state at 0 is a metal."]}}